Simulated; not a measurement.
{"kind": "a ferroelectric domain wall in a random alloy", "material": "Zr₀.₉₄₄Ti₀.₀₅₆O₂", "phase": "the polar orthorhombic phase (Pca2₁), with its long axis a, its polar and spacer layers of oxygen stacked along b, and its polar axis c. Its non-polar parent is taken as the cubic fluorite", "condition": "on its own relaxed lattice", "wall": "180° wall on (010), with the tetragonal pattern kept and the polar layers in register", "domains": "B is A under the operation (−a,b,−c) about a cation's site of the cubic fluorite. The tetragonal pattern is the oxygen columns' alternating shift along a.", "route": "As the wall moves, each oxygen stays within its own tetrahedron of cations.", "method": "Plane-wave PAW DFT at 0 K, with no applied field and no zero-point energy, in the DFT code, whose builds are named with the runs below. The main method is r²SCAN+rVV10, on whose forces the structures were relaxed. The periodic cell has 216 sites and two walls, and is 45 Å long. It holds one random arrangement (number 1), with the guests spread evenly over the planes, and its lattice is the single domain's, relaxed in the host's shape. The wall's energy is the mean of four walls, from two cells in which the domains have changed places, so that the alloy's local preference for either domain cancels. One wall was then put at four places, 5.0 Å apart, which climbing elastic bands join. The learned potential PET-MAD proposed starts and steps. It relaxed 6 shaken copies of each single domain, 11 of each place of the wall and several starting paths for each band, and DFT tried the lowest. A copy of a single domain in which a row had reversed wasn't counted, though in a rich alloy one can be lower. The values in r²SCAN, PBEsol, LDA and HSE06 are single points on the main method's structures, stretched as each one's lattice of the pure host is, which tend to agree better than separate relaxations would. At this wall the LDA can favour the form halfway through a step, where it usually has no point. So its barriers, which count from a band's ends, can lie far under its highest climbs, as they did by 21 to 69% in three alloys that are rich in Zr. In a rich alloy the pure host's stretch leaves the other methods under stress. The DFT code's energies are on a shifted 2×2×1 k-mesh, at a cutoff of 540 eV (510 in HSE06). Its search for lower electronic states was on for each of those points, which were closed shells, without spin.", "numerical_checks": "One arrangement in a small cell is only a sample. Along one series of AlScN the wall's energy strayed from a smooth trend by up to about 20%. Barriers hold only for the cell that is named, since in AlN eight lone defects' effects on one changed by 100% of their mean size, on average, in a cell of twice the area.", "series": ["The 180° wall on (010), with the tetragonal pattern kept and the polar layers in register, moving so that each oxygen stays within its own tetrahedron of cations, in ZrO₂ alloyed with Ti, in arrangement 1, changing the share of its Zr that is replaced", "The 180° wall on (010), with the tetragonal pattern kept and the polar layers in register, moving so that each oxygen stays within its own tetrahedron of cations, in ZrO₂ with about 6% of its Zr replaced, in arrangement 1, changing the guests"], "lab_check": "No measured wall energy, barrier or binding energy was found for HfO₂ or ZrO₂, so these values are unchecked. Of the first twelve 180° walls calculated in Hf₀.₅Zr₀.₅O₂, the main method's lowest is the one that is locally Pbca, which is the one that has been imaged (PMC8814215). That is a weak test, since earlier calculations agree. A preprint's line scans find more La at two of HfO₂'s walls than in the domains (arXiv:2603.15041), and our mark, set beforehand, was that La paired with a vacancy binds by over 0.05 eV at more than half of the walls. It does so at four of the six that were calculated, one of them by only 0.07 eV, and the other two give no binding, since the vacancy hops. That too is weak, as it tests only a sign, and our rule for telling a hop was settled after those runs.", "doubts": ["Some of these results are doubtful; see the notes after them."], "wall_energy_mJ_per_m2": {"r²SCAN+rVV10": 249, "r²SCAN": 227, "PBEsol": 247, "LDA": 265}, "frame": "The wall lies in the xy plane, with the domain A above it and B below, and a step moves it upwards, so that B grows. From the non-polar parent, A's cations are shifted against its anions towards +x, and B's towards −x, and at a 90° wall both towards +z as well. A row is a line of atoms along x.", "steps": [{"band": 1, "cations_beside_the_oxygens_that_move": {"Zr": 15, "Ti": 1}, "barrier_upwards_and_downwards_eV": {"r²SCAN+rVV10": [0.182, 0.017], "r²SCAN": [0.153, 0.006], "PBEsol": [0.162, 0.019], "LDA": [0.218, 0.046]}}, {"band": 2, "cations_beside_the_oxygens_that_move": {"Zr": 15, "Ti": 1}, "barrier_upwards_and_downwards_eV": {"r²SCAN+rVV10": [0.049, 0.179], "r²SCAN": [0.02, 0.138], "PBEsol": [0.055, 0.17], "LDA": [0.108, 0.244]}}], "in_r²SCAN+rVV10": {"lattice_Å": {"a": 5.264, "b": 5.042, "c": 5.069}, "shift_between_the_domains_as_a_share_of_the_pure_host's": 0.982, "wall's_area_in_the_cell_Å2": 53.4, "pure_host's_wall_energy_mJ_per_m2": 308, "bonds_and_charges": {"about": "An ion's neighbours are the counter-ions within 1.27 times the mean of its three shortest bonds.", "in_a_single_domain": {"O": {"least_and_most_Bader_charge": [-1.36, -1.25]}, "Zr": {"ions_by_number_of_neighbours": {"7": 68}, "shortest_mean_longest_bond_Å": [2.018, 2.159, 2.332], "least_and_most_Bader_charge": [2.69, 2.7]}, "Ti": {"ions_by_number_of_neighbours": {"7": 4}, "shortest_mean_longest_bond_Å": [1.857, 2.084, 2.362], "least_and_most_Bader_charge": [2.36, 2.36]}}, "within_2.9_Å_of_the_walls": {"O": {"least_and_most_Bader_charge": [-1.36, -1.23]}, "Zr": {"ions_by_number_of_neighbours": {"7": 8, "8": 8}, "shortest_mean_longest_bond_Å": [2.013, 2.207, 2.535], "least_and_most_Bader_charge": [2.68, 2.71]}}}}, "gap_on_the_k-mesh,_which_misses_Γ,_in_a_single_domain_and_with_the_walls_eV": {"r²SCAN+rVV10": [3.53, 3.54]}, "structure_in_r²SCAN+rVV10": {"about": "The atoms within 2.9 Å of the plane where the domains were joined, in Å.", "cell": [[5.069, 5.264, 0.0], [-5.069, 5.264, 0.0], [0.107, -0.187, 45.574]], "atoms": ["O 1.211 1.563 -2.509", "O -1.311 6.260 -2.502", "O 1.223 4.207 -2.484", "O 3.773 3.599 -2.468", "O 1.215 6.827 -2.418", "O -1.286 1.013 -2.577", "O -3.887 4.221 -2.591", "O -1.335 3.613 -2.543", "Zr -0.043 -0.029 -1.248", "Zr 2.493 2.569 -1.252", "Zr -0.015 5.262 -1.225", "Zr -2.536 2.595 -1.231", "O 1.129 1.058 0.096", "O -1.407 6.759 0.120", "O 1.221 3.660 -0.028", "O 3.752 4.158 0.033", "O 1.131 6.345 0.147", "O -1.383 1.484 0.053", "O -3.869 3.674 -0.081", "O -1.319 4.159 -0.051", "Zr -0.088 2.681 1.253", "Zr -2.632 5.137 1.239", "Zr -0.096 7.963 1.241", "Zr 2.408 5.129 1.266", "O 0.886 1.852 2.858", "O -1.779 6.011 2.865", "O 0.674 4.484 2.243", "O 3.212 3.303 2.422", "O 0.827 7.076 2.821", "O -1.674 0.755 2.797", "O -4.356 4.463 2.258", "O -1.812 3.355 2.263"]}, "notes_on_the_results": {"doubts": ["As those two cells relaxed, 3 of their 36 rows moved by over a third of a reversal, so the walls aren't all flat.", "From 1 of its four places the wall slid to another, or rows away from it reversed, so no mean barrier is given."]}, "run_times": ["r²SCAN+rVV10 relaxation of the unit cell, with starts or steps proposed by the learned potential PET-MAD, and its Berry phases (12 atoms): 42 s on 8 vCPUs (AMD EPYC).", "r²SCAN+rVV10 relaxations and elastic bands of a clean wall in the DFT code, with starts or steps proposed by the learned potential PET-MAD and a rough term for long-range fields (108 atoms): 2,307 s on 16 vCPUs (AMD EPYC).", "r²SCAN+rVV10 single points, with a search for lower electronic states, 2 runs (108 to 216 atoms): 869 to 1,568 s each on 16 vCPUs (AMD EPYC).", "r²SCAN+rVV10 relaxations of the alloy's two single domains, in the DFT code, with starts or steps proposed by the learned potential PET-MAD (216 atoms): 688 s on 16 vCPUs (Intel Xeon).", "r²SCAN+rVV10 relaxations of the alloy with the wall at one place, in the DFT code, with starts or steps proposed by the learned potential PET-MAD, 5 runs (216 atoms): 271 to 613 s each on 16 vCPUs (AMD EPYC, Intel Xeon).", "r²SCAN+rVV10 elastic bands of one step of the wall, in the DFT code, with starts or steps proposed by the learned potential PET-MAD, 2 runs (216 atoms): 3,052 to 5,250 s each on 16 vCPUs (Intel Xeon).", "r²SCAN relaxation of the unit cell, with starts or steps proposed by the learned potential PET-MAD, and its Berry phases (12 atoms): 49 s on 8 vCPUs (AMD EPYC).", "r²SCAN single points, with a search for lower electronic states (216 atoms): 1,903 s on 16 vCPUs (Intel Xeon).", "PBEsol relaxation of the unit cell, with starts or steps proposed by the learned potential PET-MAD, and its Berry phases (12 atoms): 51 s on 8 vCPUs (AMD EPYC).", "PBEsol single points, with a search for lower electronic states (216 atoms): 500 s on 16 vCPUs (Intel Xeon).", "LDA relaxation of the unit cell, with starts or steps proposed by the learned potential PET-MAD, and its Berry phases (12 atoms): 42 s on 8 vCPUs (AMD EPYC).", "LDA single points, with a search for lower electronic states (216 atoms): 495 s on 16 vCPUs (Intel Xeon).", "HSE06 relaxation of the unit cell, with starts or steps proposed by the learned potential PET-MAD (12 atoms): 51 s on 8 vCPUs (AMD EPYC).", "HSE06 single points, with a search for lower electronic states (216 atoms): 186 s on one H100."]}